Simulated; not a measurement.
{"title": "Self-diffusion of Nb in Nb₄N₃, by Nb vacancies", "series": ["Guests in Nb₄N₃, on the Nb site"], "method": "Plane-wave PAW DFT in our DFT code, in a neutral periodic cell of the ideal crystal, of fixed size, at 0 K, with no zero-point energy or spin–orbit coupling. The learned potential PET-OMat-S 1.0 proposed starting structures, and gives none of the values. r²SCAN relaxed them with quicker settings: a 2×2×2 k-mesh, a smearing of 0.2 eV, coarser grids, larger cores for a host's late metals, and plane waves that fade out around 390 eV. r²SCAN's energies are single points at those structures, on a 6×6×6 mesh (interpolated from a coarser one) with that cutoff at 510 eV and a search for lower electronic and magnetic states, and are extrapolated from a smearing of 0.1 eV to none. PBEsol, RPBE and optB86b-vdW gave single points on the coarse mesh, with spin only where r²SCAN has moments and with those structures stretched to each one's own lattice, and take r²SCAN's correction for the mesh.", "search": "The potential found 24 forms and tried 82 paths between them. r²SCAN then made 18 relaxations, screened the saddles that could matter by single points, and made 8 climbing-image elastic bands, from bent starts. No saddle's vibrations were calculated. The search allows one vacancy, within 5.5 Å of the guest, and at most one host atom on a wrong site, so it leaves out clusters of vacancies. This is diffusion through the perfect lattice, while in a real film grain boundaries are often much faster.", "definitions": "The guest is one marked atom of the host's. The migration barrier is the highest saddle of the lowest path found on which the guest can travel without end, over the defect's lowest form. The activation energy also has the cost of making the vacancy. A removed host atom goes to a reservoir at either of two limits. Each is where the host meets that pure element (body-centred cubic Nb; N₂ gas) or, if that comes first, where the other element's vacancies cost nothing. Each method has its own limits, which are named as in r²SCAN. These are outer bounds, which ignore antisites, the host's other compounds and any that the guest would form. A relaxation volume is by how much the defect would swell the crystal at a fixed shape (which the bulk modulus also assumes), and directions are on the conventional cell's three axes.", "known_errors": "Against measurements, the main method's activation energies with equilibrium vacancies, taken at a pure element's chemical potential or midway between the two and not at these records' narrower limits, were 51% off on average (2.25 eV, and at worst 101% too high, for Mo in MoSi₂) for 10 cases in TiC, ZrC, NbC, NiAl, MoSi₂, TiSi₂, CoSi₂ and TiN, and 9 were too high. That misses our mark for the values. The other functionals erred alike. The cell's size and the search's limits explain a part. The rest, which wasn't tested, is probably that real samples are off stoichiometry, and diffuse by clusters of defects or along boundaries. So diffusion in a real film may be many decades faster. The barrier wasn't checked apart from the other terms. In tests, a final mesh 1.6 times as dense moved 9 barriers by 0.01 eV on average (0.4% of their size, and 0.03 eV at most), and 21 vacancies' formation energies by 0.03 eV on average (1.4% of their size, and 0.13 eV at most). Cells of twice the size moved 14 barriers by 0.09 eV on average (3.0% of their size, and 0.39 eV at most), and 12 vacancies' formation energies by 0.07 eV on average (2.3% of their size, and 0.29 eV at most). VASP in our DFT code's place moved 7 barriers by 0.01 eV on average (0.3% of their size, and 0.02 eV at most), and 4 vacancies' formation energies by 0.01 eV on average (0.3% of their size, and 0.02 eV at most). The search can miss a lower path or form. Of 53 routes that a test searched again, twice as hard and with other potentials, 4 ended with a saddle or a resting form over 0.1 eV lower, and 2 with one that much higher, by up to 23% of the barrier. ", "host": {"name": "Nb₄N₃", "structure": "Nb₄N₃ type, which is rock salt with ordered vacancies on a quarter of the nitrogen sites", "space_group": "I4/mmm (139)", "r²SCAN lattice constants, Å": [4.396, 4.396, 8.615], "r²SCAN bulk modulus, GPa": 299, "supercell": "112 sites, at least 12.31 Å from their images", "formation energy, eV per atom": {"r²SCAN": -1.13, "PBEsol": -1.17, "RPBE": -0.84, "optB86b-vdW": -1.16}, "r²SCAN mean Bader charges, e": {"Nb": 1.36, "N": -1.82}, "r²SCAN chemical potentials, in eV from the pure elements'": {"Nb-rich (where N vacancies cost nothing)": {"Nb": -0.1, "N": -2.51}, "N-rich (where Nb vacancies cost nothing)": {"Nb": -1.73, "N": -0.34}}}, "values": {"migration barrier, eV": {"r²SCAN": 3.21, "PBEsol": 3.15, "RPBE": 3.0, "optB86b-vdW": 3.06}, "vacancy's formation energy, eV": {"against pure Nb": {"r²SCAN": 1.73, "PBEsol": 2.21, "RPBE": 1.45, "optB86b-vdW": 2.07}, "Nb-rich (where N vacancies cost nothing)": {"r²SCAN": 1.63, "PBEsol": 2.2, "RPBE": 1.37, "optB86b-vdW": 2.05}, "N-rich (where Nb vacancies cost nothing)": {"r²SCAN": 0.0, "PBEsol": 0.16, "RPBE": 0.0, "optB86b-vdW": 0.04}}, "activation energy with equilibrium vacancies, eV": {"Nb-rich (where N vacancies cost nothing)": {"r²SCAN": 4.84, "PBEsol": 5.35, "RPBE": 4.37, "optB86b-vdW": 5.11}, "N-rich (where Nb vacancies cost nothing)": {"r²SCAN": 3.21, "PBEsol": 3.31, "RPBE": 3.0, "optB86b-vdW": 3.1}}, "directions": "That barrier is for travel within the (0 0 1) plane or any equivalent. A vacancy that goes further than 5.5 Å from the guest wasn't tried, and might open more directions at that barrier.", "migration barrier in all three dimensions (an upper bound), eV": {"r²SCAN": 4.25, "PBEsol": 4.35, "RPBE": 3.94, "optB86b-vdW": 4.22}, "agreement": "r²SCAN, PBEsol, RPBE and optB86b-vdW put the migration barrier from 3.00 to 3.21 eV, a spread of 7% of r²SCAN's value."}, "rates": {"about": "Each is log₁₀ of a rate in s⁻¹, as ν exp(−E/kT) with that functional's energy. ν is 4.3 THz, the frequency in a sine-shaped well of the limiting hop's r²SCAN height, length and mass. That leaves out the entropy and the number of equivalent hops, which can add two or more decades, and an error of 0.1 eV is 0.75 decades at 400 °C.", "one vacancy's passages over the highest saddle": {"100 °C": {"r²SCAN": -30.7, "PBEsol": -29.9, "RPBE": -27.9, "optB86b-vdW": -28.7}, "400 °C": {"r²SCAN": -11.4, "PBEsol": -10.9, "RPBE": -9.8, "optB86b-vdW": -10.3}, "800 °C": {"r²SCAN": -2.4, "PBEsol": -2.2, "RPBE": -1.5, "optB86b-vdW": -1.7}}}, "the lowest form, in r²SCAN": {"form": "The guest is on a site of Nb, 0.08 Å from its centre. Empty site: Nb (3.0 Å from the guest).", "guest's nearest atoms' distances, Å": {"N": [2.14, 2.14, 2.22, 2.23, 2.23]}, "guest's Bader charge, e": 1.6, "guest's Bader volume, Å³": 12.4, "guest's moment, μB": 0.0, "relaxation volume, Å³": -3.6, "atoms around the guest (x y z from it, Å)": "N 0.08 -2.14 0.06; N -2.14 0.08 0.06; N 0.05 0.05 2.22; N 2.23 0.06 0.07; N 0.05 2.23 0.07; Nb 0.01 -2.14 -2.05; Nb -2.14 0.01 -2.05; Nb 0.09 -2.14 2.19; Nb -2.14 0.09 2.19; Nb 2.26 0.05 -2.09; Nb 0.05 2.26 -2.09; Nb 2.31 -2.14 0.13; Nb -2.14 2.31 0.13; Nb 2.25 0.03 2.22; Nb 0.03 2.25 2.22; Nb 2.25 2.25 0.11"}, "the highest saddle, in r²SCAN": {"on a hop in which": "an atom of Nb moves 3.0 Å", "that atom's nearest atoms' distances, Å": {"N": [2.05, 2.39, 2.49, 2.66], "Nb": [2.62]}, "guest's nearest atoms' distances, Å": {"N": [2.14, 2.15, 2.19, 2.22]}, "guest's Bader charge, e": 1.25, "guest's Bader volume, Å³": 14.5, "guest's moment, μB": 0.0, "relaxation volume, Å³": -2.7, "atoms around the guest (x y z from it, Å)": "N 0.06 -0.04 2.14; N 0.04 -0.04 -2.15; N -2.19 -0.09 -0.04; N 2.22 -0.04 -0.01; Nb 0.05 2.16 -2.08; Nb 0.05 2.17 2.07; Nb -2.15 2.15 0.00; Nb -2.14 -0.11 2.17; Nb 2.21 2.15 0.00; Nb 0.12 -2.24 -2.16; Nb -0.06 -2.24 2.18; Nb -2.16 -0.04 -2.26; Nb 2.19 -2.24 0.02; Nb 2.25 -0.05 -2.23; Nb 2.27 -0.03 2.22"}, "path": {"about": "Energies here are r²SCAN's with the quicker settings, over form A, which is the lowest with the final ones. These hops can be repeated without end, and each round advances the guest by 4.4 Å along [0 1 0] on average.", "forms": {"A": {"energy, eV": 0.0, "form": "The guest is on a site of Nb, 0.08 Å from its centre. Empty site: Nb (3.0 Å from the guest)."}, "B": {"energy, eV": 0.0, "form": "The guest is on a site of Nb, 0.04 Å from its centre. Empty site: Nb (3.0 Å from the guest)."}, "C": {"energy, eV": 0.59, "form": "The guest is on a site of Nb, 0.15 Å from its centre. Empty site: Nb (3.0 Å from the guest)."}, "D": {"energy, eV": 0.0, "form": "The guest is on a site of Nb, 0.05 Å from its centre. Empty site: Nb (4.1 Å from the guest)."}, "E": {"energy, eV": 0.59, "form": "The guest is on a site of Nb, 0.08 Å from its centre. Empty site: Nb (3.1 Å from the guest)."}, "F": {"energy, eV": 0.0, "form": "The guest is on a site of Nb, 0.02 Å from its centre. Empty site: Nb (5.3 Å from the guest)."}, "G": {"energy, eV": 0.59, "form": "The guest is on a site of Nb, 0.05 Å from its centre. Empty site: Nb (4.4 Å from the guest)."}}, "hops": [{"from": "B", "to": "C", "in which": "the guest moves 3.0 Å", "top, eV": 3.24}, {"from": "C", "to": "D", "in which": "an atom of Nb moves 3.0 Å", "top, eV": 3.24}, {"from": "D", "to": "C", "in which": "an atom of Nb moves 3.0 Å", "top, eV": 3.24}, {"from": "C", "to": "B", "in which": "the guest moves 3.0 Å", "top, eV": 3.24}, {"from": "B", "to": "E", "in which": "an atom of Nb moves 3.0 Å", "top, eV": 3.24}, {"from": "E", "to": "F", "in which": "an atom of Nb moves 3.0 Å", "top, eV": 3.24}, {"from": "F", "to": "G", "in which": "an atom of Nb moves 3.0 Å", "top, eV": 3.24}, {"from": "G", "to": "F", "in which": "an atom of Nb moves 3.0 Å", "top, eV": 3.24}, {"from": "F", "to": "E", "in which": "an atom of Nb moves 3.0 Å", "top, eV": 3.24}, {"from": "E", "to": "B", "in which": "an atom of Nb moves 3.0 Å", "top, eV": 3.24}]}, "run_times": ["r²SCAN relaxation of the perfect supercell, in our DFT code (112 atoms): 61 s on 16 vCPUs (AMD EPYC).", "r²SCAN single points at the full cutoff, on the fine mesh with a search for lower electronic states, and on the coarse mesh, in our DFT code, 8 runs (111 to 112 atoms): 877 to 2,194 s each on 16 vCPUs (AMD EPYC).", "single points in PBEsol, RPBE, optB86b-vdW, in our DFT code, 3 runs (111 to 112 atoms): 123 to 3,503 s each on 8 vCPUs (AMD EPYC).", "relaxations of a reference crystal or molecule in each functional, in our DFT code, 6 runs (1 to 7 atoms): 7 to 106 s each on 8 vCPUs (AMD EPYC).", "a search for forms and paths with the learned potential PET-OMat-S 1.0, which only proposes structures (111 atoms): 757 s on 8 vCPUs (AMD EPYC).", "a stretch of the search for the lowest path, which is many r²SCAN relaxations and elastic bands, in our DFT code, 2 runs (111 atoms): 1,741 to 3,182 s each on 16 vCPUs (AMD EPYC).", "a search for single sites' forms with the learned potential PET-OMat-S 1.0, which only proposes structures (111 atoms): 933 s on 4 vCPUs (AMD EPYC).", "r²SCAN relaxations of one site, in our DFT code (111 atoms): 590 s on 8 vCPUs (AMD EPYC)."]}